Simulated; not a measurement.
{"formula": "MnPdPtZn", "space_group": "I-4m2", "property": "magnetic ground state among collinear orders", "method": {"name": "r²SCAN", "program": "dft", "known_error": "On metals of V to Ni other than oxides and halides in our tests, it told rightly whether a magnet has a net moment or is an antiferromagnet in 82 of 96, made strong magnets' net moments 14% too large on average, and gave moments to 13 of 22 that have no magnetic order. Its competing phases and elements may have used any of our builds. Put on one zero, their energies agreed within 0.13 meV per atom in nine of ten, but about one magnetic run in fifty ended in another state."}, "notes": ["The moments are spins alone, and a site's is that within a sphere whose radius is about 0.4 of its atom's shortest bond.", "The values with spin–orbit coupling rest on a further run, with no atom moved and the spins started along c. All the others leave it out.", "Plain r²SCAN's moments in the antiferromagnetic metals that we tested were about right where the measured ones are large, but 1 to 2 μB too high where those are about 2 μB or less. Plain r²SCAN also gives moments, small or large, to many metals that have no magnetic order."], "caution": "Some of these results are doubtful; see the notes after them.", "values": {"magnetic_order": "antiferromagnetic", "kind_of_order_is_decided_in_this_method": true, "net_moment_μB_per_formula_unit": 0.0, "site_moments_μB": {"Mn": [4.05, -4.05]}, "with_spin_orbit": {"sizes_of_spin_moments_μB": {"Mn": 4.04}}, "without_it_on_the_same_k_points": {"sizes_of_spin_moments_μB": {"Mn": 4.05}}, "list_of_orders": [{"order": "the ground state's order (spins opposed in none of the Mn–Mn pairs at 4.10 Å, all at 4.50 Å and none at 6.87 Å)", "energy_meV_per_magnetic_atom": -85}, {"order": "spins opposed in none of the Mn–Mn pairs at 4.10 Å, half at 4.50 Å and all at 6.87 Å", "energy_meV_per_magnetic_atom": -5.6}, {"order": "spins opposed in half of the Mn–Mn pairs at 4.10 Å, half at 4.50 Å and all at 6.87 Å", "energy_meV_per_magnetic_atom": -0.7}, {"order": "parallel spins", "energy_meV_per_magnetic_atom": 0}, {"order": "spins opposed in all of the Mn–Mn pairs at 4.10 Å, half at 4.50 Å and none at 6.87 Å", "energy_meV_per_magnetic_atom": 22}]}, "structure": {"cell": {"a": 4.066, "c": 6.959}, "sites": [["Mn", "2a", 0, 0, 0], ["Pd", "2c", 0, 0.5, 0.25], ["Pt", "2d", 0, 0.5, 0.75], ["Zn", "2b", 0, 0, 0.5]], "relaxed_in": "r²SCAN", "starting_structure": "a calculated one from the Open Quantum Materials Database"}, "ground_state": {"method": "r²SCAN", "program": "dft", "energy_above_hull_meV_per_atom": 30}, "notes_on_the_results": {"notes": ["By their coarse meshes of k-points, the list's energies can be several meV off.", "Spins are parallel out to 4.07 Å, and opposed in all of the Mn–Mn pairs at 4.51 Å and in none at 5.75 Å. The spins form alternating (001) layers, 3.5 Å apart.", "This is the lowest state found from seven collinear starts. The list's distances and energies, per Mn, are from rougher runs with fewer k-points, on the structure relaxed from parallel spins. With the two compared states relaxed and with the full k-points, this state lies 86 meV per Mn below parallel spins. The list leaves out further states, from +23 up."]}}